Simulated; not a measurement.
{"what": "The passage of one Na atom through monolayer h-BN with a four-atom hole (one B and its three neighbours).", "series": ["Metals through monolayer h-BN with a four-atom hole (one B and its three neighbours) (the metal changes)", "Na through openings in monolayer h-BN (the opening changes)"], "method": "Plane-wave PAW DFT in our DFT code, with a smooth cutoff about 510 eV, Gaussian smearing of 0.01 eV, a dipole correction and a search for lower electronic states at each minimum and top. Structures, and every value that names no other method, are from r²SCAN+rVV10 on Γ alone, at its own lattice constant. The values of HSE06+rVV10, rev-vdW-DF2, RPBE are single points at those structures, and not their own minima or saddles. HSE06's rVV10 has our DFT code's own fitted damping. RPBE has no dispersion. The periodic cell is neutral, with one guest, and the sheet free-standing, with no substrate, metal film or field. Energies are static, with no zero-point or thermal terms, and with collinear spin and no spin–orbit coupling.", "search": "The learned potential PET-MAD-S 1.6 proposed the structures: it dropped the atom on up to ten spots of each face (or of one, where they're alike) and put it at 16 random places in the sheet, all within 3.1 Å of the defect's middle, and relaxed 3 ways through, of which 1 had its minima relaxed in DFT. The minima and tops given here were then relaxed in r²SCAN+rVV10, with every atom free and the cell fixed, the tops by a climbing elastic band. The atom was also dropped into the widest channel in r²SCAN+rVV10 itself. The path is the lowest over all those hops, which may be joined through copies by symmetry. Hops that looked far lower than the highest weren't climbed. No path was tried on which the atom stays behind in place of one of the sheet's, so a lower route may exist.", "lab_check": "The barriers are unchecked, as we found no measured one for a metal's passage through a known opening. Against related measurements, mostly on supported sheets or bulk crystals, r²SCAN+rVV10 missed two of our marks. Taking a top under the free atom's energy plus 0.3 eV as passable, it gave 4 of 5 reported outcomes (3 of them inferred with DFT's help), but not the only one that was blocked, Au at bilayer silica. For K on graphene it gave a binding 46% (0.46 eV) stronger, and a height just over 7% lower, than those on graphite, against marks of 25% and 7%. It met our marks on 6 bond lengths in graphene's holes (1.2% off on average; 4 are EXAFS fits of N-doped carbon powders) and on adatoms' sites and magnetism (5 of 6 right, but not Co's site).", "known_errors": "The search can miss a lower path or minimum. A second one, with other random starts and twice the effort, moved 5 of 58 random cases' barriers by over 0.1 eV: one down by 0.4 eV (53%), and four up by 8 to 14%. Another learned potential led DFT to a barrier over 0.1 eV lower in 2 of 27 (by 4 to 5%), and to such a deeper minimum in 1 of 28 (by 7% of its binding). Cells about twice as large moved 10 barriers by 0.05 eV on average (1.5% of their mean, but 45% of the smallest), and their binding energies by up to 7%, though the cases that depend most on the k-mesh weren't among them. In 4 cases VASP, on the same structures, differed by up to 0.02 eV in the barrier (at most 8%) and up to 0.13 eV in the binding energy (29% of that one).", "definitions": "A minimum counts if the guest has pulled none of the sheet's atoms from its place and lies within 3.9 Å of the defect's axis, or else only where no other was found. A landing is the lowest such one that an atom dropped from that side relaxed into, which can lie within the sheet, or at which the proposed paths stopped at over 0.5 Å from the middle on that side, if the way from there has the same top. A barrier is the path's top over that landing, so it leaves out the energy to get away again afterwards. The binding energy is the free atom's and the empty sheet's, less that of the deepest minimum that counts, which needn't lie on the path. A height is over the sheet's middle plane, as that lies about the atom. The solid metal is bcc Na.", "empty_sheet": {"cell": "B35N33", "unstrained_lattice_constant_A": 2.499, "faces_are_alike": true, "widest_straight_channel_radius_to_the_nuclei_A": 2.35, "buckling_A": 0.0, "cell_moment_muB": {"r²SCAN+rVV10": 0.0, "HSE06+rVV10": 0.0, "rev-vdW-DF2": 0.0, "RPBE": 0.0}, "highest_filled_and_lowest_empty_level_from_the_upper_vacuum_eV": {"r²SCAN+rVV10": [-6.24, -2.05], "HSE06+rVV10": [-6.78, -1.82]}, "about": "This is the lowest form that was found from starts near the plain cut. One whose atoms have hopped to other sites could be lower.", "largest_move_as_the_opening_relaxed_A": 0.27}, "free_atom_moment_muB": {"r²SCAN+rVV10": 1.0, "HSE06+rVV10": 1.0, "rev-vdW-DF2": 1.0, "RPBE": 1.0}, "energies": {"barrier_from_above_eV": {"r²SCAN+rVV10": 0.48, "HSE06+rVV10": 0.48, "rev-vdW-DF2": 0.55, "RPBE": 0.66}, "binding_energy_eV": {"r²SCAN+rVV10": 0.72, "HSE06+rVV10": 0.56, "rev-vdW-DF2": 0.51, "RPBE": 0.29}, "top_over_the_free_atom_eV": {"r²SCAN+rVV10": -0.24, "HSE06+rVV10": -0.08, "rev-vdW-DF2": 0.04, "RPBE": 0.37}, "deepest_minimum_over_the_solid_metal_eV": {"r²SCAN+rVV10": 0.41}, "top_over_the_solid_metal_eV": {"r²SCAN+rVV10": 0.89}, "deepest_minimum_over_an_adatom_on_the_perfect_sheet_eV": {"r²SCAN+rVV10": -0.59, "HSE06+rVV10": -0.42, "rev-vdW-DF2": -0.36, "RPBE": -0.31}, "top_over_an_adatom_on_the_perfect_sheet_eV": {"r²SCAN+rVV10": -0.1, "HSE06+rVV10": 0.05, "rev-vdW-DF2": 0.19, "RPBE": 0.35}}, "agreement": {"barrier_from_above": "The 4 functionals span 0.18 eV (38% of r²SCAN+rVV10's value), and agree on the sign.", "binding_energy": "The 4 functionals span 0.43 eV (60% of r²SCAN+rVV10's value), and agree on the sign.", "top_over_the_free_atom": "The 4 functionals span 0.61 eV (254% of r²SCAN+rVV10's value), and differ in sign."}, "rates": {"about": "log₁₀ of the passages a second of an atom at the upper landing, by Arrhenius's law with an assumed, and not calculated, attempt frequency of 10¹³ per second. It leaves out getting away on the far side, and the atom's leaving by easier ways.", "at_100_C": {"r²SCAN+rVV10": 6.5, "HSE06+rVV10": 6.5, "rev-vdW-DF2": 5.6, "RPBE": 4.1, "spread_in_decades": 2.4}, "at_400_C": {"r²SCAN+rVV10": 9.4, "HSE06+rVV10": 9.4, "rev-vdW-DF2": 8.9, "RPBE": 8.1, "spread_in_decades": 1.3}}, "landing_from_above": {"height_A": 1.33, "nearest_neighbours_A": {"B": [2.6, 2.6, 2.73, 2.74, 2.8, 2.8]}, "guest_hirshfeld_moment_muB": 0.08, "guest_bader_charge_e": 0.86, "largest_move_of_a_sheet_atom_A": 0.07, "cell_moment_muB": {"r²SCAN+rVV10": 1.0, "HSE06+rVV10": 1.0, "rev-vdW-DF2": 1.0, "RPBE": 1.0}, "highest_filled_and_lowest_empty_level_from_the_upper_vacuum_eV": {"r²SCAN+rVV10": [-2.47, -2.07], "HSE06+rVV10": [-2.69, -1.87]}}, "top_of_the_path": {"height_A": 0.0, "nearest_neighbours_A": {"B": [2.35, 2.35, 2.42, 2.42, 2.44, 2.44]}, "guest_hirshfeld_moment_muB": 0.05, "guest_bader_charge_e": 0.83, "largest_move_of_a_sheet_atom_A": 0.08, "cell_moment_muB": {"r²SCAN+rVV10": 1.0, "HSE06+rVV10": 1.0, "rev-vdW-DF2": 1.0, "RPBE": 1.0}, "highest_filled_and_lowest_empty_level_from_the_upper_vacuum_eV": {"r²SCAN+rVV10": [-2.75, -2.37], "HSE06+rVV10": [-2.92, -2.15]}, "energy_of_bending_the_sheet_alone_eV": 0.42}, "path": {"about": "From above to below, in r²SCAN+rVV10. Energies count from the landing from above, and the images' include the smearing's entropy.", "steps": [{"minimum_eV": 0.0, "height_A": 1.33, "nearest_neighbours_A": {"B": [2.6, 2.6, 2.73, 2.74, 2.8, 2.8]}}, {"hop": "climbed", "top_eV": 0.48, "images_height_A": [1.33, 0.94, 0.0, -0.79, -1.33], "images_eV": [0.0, 0.1, 0.48, 0.17, 0.0], "images_cell_moment_muB": [1.0, 1.0, 1.0, 1.0, 1.0]}, {"minimum_eV": 0.0, "height_A": -1.33, "nearest_neighbours_A": {"B": [2.6, 2.6, 2.73, 2.74, 2.8, 2.8]}}], "crosses_this_far_from_the_axis_A": 0.0}, "structures": {"about": "Cartesian positions in Å, from r²SCAN+rVV10, of the guest and of 24 of the sheet's atoms about its way.", "cell": [[14.996, 0.0, 0.0], [-7.498, 12.987, 0.0], [0.0, 0.0, 14.0]], "empty": ["B -1.00 2.13 0.00", "N -1.22 3.57 0.00", "B 2.49 -4.29 0.00", "B 1.34 -1.93 0.00", "N 2.48 -2.84 0.00", "B 2.34 -0.19 0.00", "N 3.70 -0.73 0.00", "B 1.00 2.13 0.00", "N 2.26 1.31 0.00", "B 0.00 4.34 0.00", "N 1.22 3.57 0.00", "B 3.76 -2.17 0.00", "B 4.96 -0.01 0.00", "B 3.61 2.09 0.00", "B 2.47 4.30 0.00", "N -3.70 -0.73 0.00", "B -3.76 -2.17 0.00", "N -2.48 -2.84 0.00", "B -2.34 -0.19 0.00", "B -3.61 2.09 0.00", "N -2.26 1.31 0.00", "B 0.00 -4.17 0.00", "B -1.34 -1.93 0.00", "N 0.00 -2.61 0.00"], "landing_from_above": ["Na 0.09 -0.05 1.34", "B -1.03 2.15 0.02", "N -1.22 3.58 0.00", "B 2.50 -4.27 -0.01", "B 1.39 -1.88 0.01", "N 2.51 -2.84 -0.02", "B 2.32 -0.26 0.01", "N 3.72 -0.75 -0.02", "B 1.04 2.14 0.02", "N 2.25 1.31 0.04", "B 0.00 4.34 -0.02", "N 1.22 3.59 0.00", "B 3.78 -2.18 -0.04", "B 4.95 -0.02 -0.01", "B 3.61 2.08 0.03", "B 2.48 4.30 0.00", "N -3.71 -0.73 -0.01", "B -3.76 -2.17 -0.02", "N -2.49 -2.85 -0.01", "B -2.37 -0.18 0.02", "B -3.64 2.10 0.03", "N -2.28 1.32 0.05", "B 0.01 -4.16 0.03", "B -1.33 -1.97 0.01", "N 0.00 -2.61 0.04"], "top_of_the_path": ["Na 0.02 -0.01 0.00", "B -1.05 2.18 0.00", "N -1.23 3.60 0.00", "B 2.50 -4.28 0.00", "B 1.41 -1.91 0.00", "N 2.53 -2.86 0.00", "B 2.36 -0.27 0.00", "N 3.74 -0.76 0.00", "B 1.06 2.17 0.00", "N 2.26 1.31 0.00", "B 0.00 4.36 0.00", "N 1.22 3.60 0.00", "B 3.79 -2.19 0.00", "B 4.96 -0.02 0.00", "B 3.61 2.08 0.00", "B 2.48 4.31 0.00", "N -3.73 -0.74 0.00", "B -3.77 -2.18 0.00", "N -2.51 -2.86 0.00", "B -2.41 -0.18 0.00", "B -3.64 2.10 0.00", "N -2.30 1.33 0.00", "B 0.01 -4.17 0.00", "B -1.35 -2.01 0.00", "N 0.00 -2.61 0.00"]}, "run_times": ["relaxation with r²SCAN+rVV10 in our DFT code (2 atoms): 4 s on 8 vCPUs (AMD EPYC).", "starting structures, relaxed by the learned potential PET-MAD-S 1.6 (68 atoms): 52 s on 4 vCPUs (AMD EPYC).", "r²SCAN+rVV10 relaxations in our DFT code, with searches for lower electronic states, 20 runs (68 to 69 atoms): 28 to 170 s each on 16 vCPUs (AMD EPYC, Intel Xeon).", "a search for resting places and paths, by the learned potential PET-MAD-S 1.6 (69 atoms): 239 s on 8 vCPUs (AMD EPYC).", "r²SCAN+rVV10 climbing elastic band in our DFT code, with a search for lower electronic states at its top (69 atoms): 362 s on 16 vCPUs (AMD EPYC).", "single points in our DFT code, with searches for lower electronic states, by r²SCAN+rVV10, rev-vdW-DF2, RPBE, 4 runs (1 to 69 atoms): 40 to 161 s each on 16 vCPUs (AMD EPYC).", "HSE06+rVV10 single point in our DFT code, started from r²SCAN+rVV10's, with searches for lower electronic states, 4 runs (1 to 69 atoms): 15 to 28 s each on one H200.", "single points in our DFT code, with searches for lower electronic states, by r²SCAN+rVV10 (68 atoms): 25 s on 16 vCPUs (AMD EPYC).", "r²SCAN+rVV10 relaxation of the solid metal in our DFT code (1 atoms): 18 s on 8 vCPUs (AMD EPYC)."]}